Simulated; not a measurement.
{"title": "Selective deposition: a molecule's loss from a full layer of MeSO₃H [methanesulfonic acid] on bare Ru(0001), by H₂ [hydrogen]", "notation": "A star marks what is bound to the surface. Where an atom or a bond is called the face's, it may be the layer's.", "scope": "Only a few sorts of loss were searched, and “the by-product” is whatever leaves the layer. The co-reactant has to react within the layer. Any that splits elsewhere on the metal and diffuses in is left out. No other isomer of what leaves was searched.", "series": [{"series": "Selective deposition: a molecule's loss from a layer of MeSO₃H [methanesulfonic acid] on each surface, by H₂ [hydrogen]", "what_changes": "the surface"}, {"series": "Selective deposition: a molecule's loss from a layer of each inhibitor on bare Ru(0001), by H₂ [hydrogen]", "what_changes": "the inhibitor"}, {"series": "Selective deposition: a molecule's loss from a layer of MeSO₃H [methanesulfonic acid] on bare Ru(0001), by each co-reactant", "what_changes": "the co-reactant"}], "method": {"slab": "The slab was cut from the bulk crystal, with 4 atomic layers. The lowest 2 are held at the bulk's places. Its pattern was then repeated in a wider cell. It carries a layer of CH₃SO₃ from MeSO₃H, held by O–Ru bonds (MeSO₃H → CH₃SO₃* + ½ H₂), with 9 in the cell, or 5.7 per nm². Learned potentials proposed that packing, and it's full by our own criterion. For each sort of loss up to three molecules were tried, from the half that the potential finds better held (or the nearest pairs, for a disulfide), and the easiest is given. A weaker one may go sooner, and the last ones later. For this record DFT relaxed all but the 50 held atoms of the slab's 172 (Ru₁₀₀C₉H₂₇S₉O₂₇), in a periodic cell of 13.49 by 13.49 Å at 120° (1.57 nm²) that is 27.5 Å high.", "dft": "Plane-wave PAW DFT, with a cutoff of 540 eV (around which the plane waves fade out), a 2×2 mesh of k-points shifted from Γ by 0.5 and 0.5 of a step, Gaussian smearing of 0.2 eV and a dipole correction. Each gas is one molecule in a box, at the same cutoff. Structures were converged on r²SCAN+rVV10's own forces, to 0.03 eV/Å unless a doubt says otherwise, by our optimiser, in which a learned potential only chooses the next point. Each energy is then a single point with a search for lower electronic states, magnetic ones included. The values in optB88-vdW, rev-vdW-DF2 and RPBE are such single points on r²SCAN+rVV10's structures, and not those methods' own minima or saddles. RPBE has no dispersion term, so can put a state that dispersion binds, as it does a large adsorbed molecule, far too high.", "search_for_poses": "The bound state is the lowest unreacted one that the searches for reactions met, so only places near the reacting sites were tried.", "search_for_reactions": "The sorts of reaction were chosen by rule, from the molecule's groups and the face's sites. Each was searched with the potential PET-MAD (PET-MAD-S 1.6, learned from r²SCAN without spin), with D3(BJ) added, from many docked starts at a few sites of each kind, by climbing from half-made bonds and by driving them. DFT followed the likeliest paths of the likeliest sorts, going by their tops and by how firmly their products are held. A product is its own path's, and a lower one may lie at another site. A saddle has a negative curvature in DFT, and was followed down on both sides. No barrier was searched for between the gas, the bound state and a path's own start. A lower path, or another reaction altogether, may exist.", "warnings": "The optimiser's points go through the program's interface for dynamics, which can warn of a trajectory's energy whenever the search jumps to an unrelated structure. A real change of electronic state at a given structure shows against its single point, and is then listed as a doubt.", "states": "All of these are r²SCAN+rVV10's, unless a key names another method. An atom's number is its place in the cell, and a bonded neighbour is any atom within about 1.3 times the sum of the covalent radii, which at a saddle can be a mere contact. Energies count from the surface before the step, with any arriving gas far away. An imaginary wavenumber is from DFT's curvature along a direction that the optimiser's model gave, so its size is a lower limit. Where a molecule has no bound empty level, its LUMO is a state of its box. A d band's centre is taken from 10 eV below the Fermi level to 5 eV above. The dipole is the whole cell's, and is positive where its positive end is on top. Lists of vibrations hold the other atoms still, and so can give a smaller imaginary one. Positions are those of the molecule and the atoms that hold it, with the vacuum along +z."}, "known_errors": ["This method's transition states missed our check against measurements: r²SCAN+rVV10 put 18 of 19, mostly of small molecules on silicon and metals, lower against the gas than experiments do, and was off by 0.38 eV on average (76% of their mean size, or 3.7 decades in a rate at 250 °C), and rev-vdW-DF2 by 0.30 eV (59%). A second check judged r²SCAN+rVV10's mean errors by pass marks that we fixed beforehand. Its measurements are mostly of small molecules, and its desorptions mostly of weakly bound ones, near 200 K. The 55 free-energy barriers to desorption from metals were 22% off, mostly too high, which passes, but is no better than guessing one value for all (rev-vdW-DF2 was 30% off, mostly too low, and misses). Without Au and Ag r²SCAN+rVV10's error is 32%, which would miss. The 31 on bare oxides and graphite were 18% off, which passes (rev-vdW-DF2 was 29% off, and misses). The 20 prefactors of desorption were 1.5 decades off, mostly too high, which only just passes, but is no better than guessing one value for all. The 16 free-energy barriers to a first reaction on metals were 26% off, mostly too low, which misses (rev-vdW-DF2 was 26% off, mostly too low, and misses). The 14 free-energy barriers to a layer's decomposition on metals were 51% off, mostly too high, which misses, and is no better than guessing one value for all (rev-vdW-DF2 was 50% off, and misses). The worst was four times too high, in a perfect layer that left its fragments no free site, and 3 more layers gave no value. The 10 chances that a precursor reacts at a collision were 4.2 decades off, too high in 8, which misses, and is no better than guessing one value for all (rev-vdW-DF2 was 4.0 decades off, too high in 8, and misses). About half of those references are our estimates from the dose that saturates a face, whereas the calculation is for its best site. The 12 chances that H₂ or CH₄ reacts at a collision with a metal were 1.6 decades off, too high in 12, which passes (rev-vdW-DF2 was 1.0 decades off, too high in 10, and passes). The 43 full layers' densities were 27% off, which misses. On metals the outcome was right for 42 of 43 molecules that react on heating, and 18 of 27 that leave whole, which misses. Another 5 of its slowest cases hadn't ended. No rate was checked for a precursor of Mo, Ru or Hf, on a native oxide, or for any precursor on a layer.", "Outside the rates, energies are electronic ones, extrapolated to no smearing, with no zero-point, thermal or entropy terms and no spin–orbit coupling. They hold for this slab and coverage, and the slab's size wasn't varied for this case.", "The layer is one small, perfect patch, and its neighbours' rearranging adds noise to every energy. A molecule beside a gap, a step or an earlier loss may go much sooner. One that has made further bonds to the face or to its neighbours, which this layer leaves out, may go much later.", "These are calculated steps on ideal slabs, and no forecast of whether or where a film grows, even where the methods agree. A rule that we built on such steps called 22 of 50 published cases of selective deposition rightly (44%), where always saying “no selectivity” gets 25."], "doubts": ["Some of these results are doubtful; see the notes after them."], "binding": {"reference": "The binding counts from another form of the surface, 0.23 eV below the prepared one in r²SCAN+rVV10, which was met in this search, so that the surface's own rearrangement isn't taken for binding. “The surface alone” below is that form, whose levels and dipole can differ from the prepared one's.", "value": {"quantity": "adsorption energy, which is negative where it binds. With its sign turned it's the barrier to desorption, if none lies in the way of adsorption", "eV": {"r²SCAN+rVV10": -0.77, "optB88-vdW": -0.56, "rev-vdW-DF2": -0.61, "RPBE": -0.16}, "agreement": "The slab's 3 methods with dispersion agree on the sign, and span 0.21 eV, or 27% of r²SCAN+rVV10's value. RPBE, without dispersion, has the same sign as r²SCAN+rVV10."}, "held_by": "2 bonds between its H and the face's Ru", "shortest_distances_Å": {"its H to the face's Ru": 1.8}, "its_most_stretched_bond": "H–H, by 12%", "states": {"the surface alone": {"bonded_neighbours_Å": {"Ru99": "9 Ru at 2.55 to 2.68"}, "bader_charges_e": {"Ru99": 0.06}, "work_function_eV": 3.29, "d_band_centres_from_the_fermi_level_eV": {"Ru99": -1.75}, "dipole_e_Å": 1.54}, "the free molecule": {"bonded_neighbours_Å": {"H173": "H174 0.74", "H174": "H173 0.74"}, "bader_charges_e": {"H173": 0.0, "H174": 0.0}, "homo_lumo_gap_eV": {"r²SCAN+rVV10": 10.91}}, "the bound molecule": {"bonded_neighbours_Å": {"Ru99": "H174 1.80, H173 1.80, 9 Ru at 2.57 to 2.70", "H173": "H174 0.83, Ru99 1.80", "H174": "H173 0.83, Ru99 1.80"}, "bader_charges_e": {"Ru99": 0.06, "H173": 0.03, "H174": 0.04, "sum over the atoms from the gas": 0.07}, "work_function_eV": 3.2, "dipole_e_Å": 1.61}}, "vibrations": {"method": "r²SCAN+rVV10, harmonic, with imaginary wavenumbers written as negative", "moving_atoms": "H2", "zero_point_energy_less_the_reactants_eV": 0.13, "wavenumbers_per_cm": [3159, 1524, 867, 427, 401, 145]}, "positions_Å": "Ru99 -1.35 10.11 12.30; H173 -1.74 10.05 14.06; H174 -0.93 10.20 14.05"}, "reactions": [{"sort": "the group's replacement by the co-reactant", "equation": "CH₃O₃S* + H₂ → MeSO₃H + H*", "reacting_bonds": {"where_the_path's_search_began": "at a Ru atom bonded to one O and nine Ru, for the first molecule that was tried", "bonds_to_form": ["H174–O112"], "bonds_to_break": ["H173–H174"], "pairs_that_the_search_drew_together": ["H173–Ru100"], "bonds_free_to_break_or_stay": ["O111–Ru96", "O112–Ru100", "O113–Ru91"]}, "outcome": "One saddle was found on the path.", "doubts": ["Some of these results are doubtful; see the notes after them."], "reference": "Its energies count from another form of the surface, 0.23 eV below the prepared one in r²SCAN+rVV10.", "values": [{"quantity": "barrier, from the bound molecule to the highest saddle", "eV": {"r²SCAN+rVV10": 1.57, "optB88-vdW": 1.43, "rev-vdW-DF2": 1.43, "RPBE": 1.14}, "agreement": "The slab's 3 methods with dispersion span 0.14 eV, or 9% of r²SCAN+rVV10's value."}, {"quantity": "energy of the highest saddle, from the reactants apart", "eV": {"r²SCAN+rVV10": 0.8, "optB88-vdW": 0.88, "rev-vdW-DF2": 0.82, "RPBE": 0.98}, "agreement": "The slab's 3 methods with dispersion agree on the sign, and span 0.08 eV, or 10% of r²SCAN+rVV10's value. RPBE, without dispersion, has the same sign as r²SCAN+rVV10."}, {"quantity": "reaction energy with all the products on the surface, from the reactants apart", "eV": {"r²SCAN+rVV10": 0.7, "optB88-vdW": 0.77, "rev-vdW-DF2": 0.72, "RPBE": 0.81}, "agreement": "The slab's 3 methods with dispersion agree on the sign, and span 0.07 eV, or 10% of r²SCAN+rVV10's value. RPBE, without dispersion, has the same sign as r²SCAN+rVV10."}, {"quantity": "reaction energy with the by-product in the gas, from the reactants apart", "eV": {"r²SCAN+rVV10": 2.1, "optB88-vdW": 1.88, "rev-vdW-DF2": 1.68, "RPBE": -0.15}, "agreement": "The slab's 3 methods with dispersion agree on the sign, and span 0.42 eV, or 20% of r²SCAN+rVV10's value. RPBE, without dispersion, has the opposite sign to r²SCAN+rVV10."}, {"quantity": "desorption energy of the by-product, which includes the surface's relaxation afterwards, with no barrier searched for", "eV": {"r²SCAN+rVV10": 1.4, "optB88-vdW": 1.12, "rev-vdW-DF2": 0.96, "RPBE": -0.95}, "agreement": "The slab's 3 methods with dispersion agree on the sign, and span 0.44 eV, or 31% of r²SCAN+rVV10's value. RPBE, without dispersion, has the opposite sign to r²SCAN+rVV10."}], "states": [{"state": "the path's start", "is": "a minimum", "energy_eV": 0.45, "lengths_Å": {"H174–O112": 2.01, "H173–H174": 0.89, "H173–Ru100": 1.73, "O111–Ru96": 2.1, "O112–Ru100": 3.66, "O113–Ru91": 2.28}, "other_bonds_since_the_reactants": "Ru100–H174 formed"}, {"state": "the saddle", "is": "a saddle", "energy_eV": 0.8, "lengths_Å": {"H174–O112": 1.24, "H173–H174": 1.07, "H173–Ru100": 1.72, "O111–Ru96": 2.16, "O112–Ru100": 3.18, "O113–Ru91": 2.26}, "angles_deg": {"H173–H174–O112": 161, "Ru100–O112–H174": 23}, "imaginary_wavenumber_per_cm": 881, "bonded_neighbours_Å": {"Ru91": "O113 2.26, 9 Ru at 2.57 to 2.71", "Ru96": "O111 2.16, 9 Ru at 2.56 to 2.74", "Ru100": "H173 1.72, 9 Ru at 2.53 to 2.74", "O111": "S110 1.47, Ru96 2.16", "O112": "H174 1.24, S110 1.49", "O113": "S110 1.46, Ru91 2.26", "H173": "Ru100 1.72", "H174": "O112 1.24"}, "bader_charges_e": {"Ru91": 0.17, "Ru96": 0.19, "Ru100": 0.06, "O111": -1.34, "O112": -1.3, "O113": -1.35, "H173": -0.26, "H174": 0.42}, "work_function_eV": 3.36, "dipole_e_Å": 1.47}, {"state": "the path's end", "is": "a minimum", "energy_eV": 0.7, "lengths_Å": {"H174–O112": 1.02, "H173–H174": 1.48, "H173–Ru100": 1.76, "O111–Ru96": 2.2, "O112–Ru100": 3.24, "O113–Ru91": 2.31}, "bonded_neighbours_Å": {"Ru91": "O113 2.31, 9 Ru at 2.56 to 2.71", "Ru96": "O111 2.20, 9 Ru at 2.56 to 2.73", "Ru100": "H173 1.76, 9 Ru at 2.52 to 2.73", "O111": "S110 1.45, Ru96 2.20", "O112": "H174 1.02, S110 1.54", "O113": "S110 1.45, Ru91 2.31", "H173": "Ru100 1.76, Ru99 1.90", "H174": "O112 1.02"}, "bader_charges_e": {"Ru91": 0.14, "Ru96": 0.17, "Ru100": 0.03, "O111": -1.34, "O112": -1.29, "O113": -1.35, "H173": -0.29, "H174": 0.6}, "work_function_eV": 3.25, "dipole_e_Å": 1.57, "other_bonds_since_the_reactants": "Ru99–H173 formed"}, {"state": "the surface after the step", "is": "a minimum", "lengths_Å": {"H173–Ru100": 1.79}, "bonded_neighbours_Å": {"Ru91": "9 Ru at 2.53 to 2.72", "Ru96": "9 Ru at 2.53 to 2.72", "Ru100": "H173 1.79, 9 Ru at 2.54 to 2.71", "H173": "Ru100 1.79, Ru99 1.80"}, "bader_charges_e": {"Ru91": 0.03, "Ru96": 0.01, "Ru100": 0.08, "H173": -0.21}, "work_function_eV": 3.56, "dipole_e_Å": 1.31, "other_bonds_since_the_reactants": "Ru99–H173 formed"}, {"state": "the leaving gas", "is": "a molecule of CH₄SO₃", "lengths_Å": {"H174–O112": 0.97}, "bonded_neighbours_Å": {"O111": "S110 1.42", "O112": "H174 0.97, S110 1.61", "O113": "S110 1.43", "H174": "O112 0.97"}, "bader_charges_e": {"O111": -1.37, "O112": -1.24, "O113": -1.38, "H174": 0.62}, "homo_lumo_gap_eV": {"r²SCAN+rVV10": 7.46}}], "vibrations_at_its_top": {"method": "r²SCAN+rVV10, harmonic, with imaginary wavenumbers written as negative", "moving_atoms": "CH5O3S", "zero_point_energy_less_the_reactants_eV": 0.04, "wavenumbers_per_cm": [3178, 3158, 3057, 1697, 1446, 1434, 1326, 1275, 1160, 1129, 1051, 1014, 973, 959, 810, 755, 560, 519, 509, 486, 389, 355, 231, 209, 180, 174, 156, 114, 104, -890]}, "positions_Å": {"the saddle": "Ru91 8.09 7.80 12.32; Ru96 6.76 10.12 12.30; Ru100 9.50 10.12 12.26; C109 7.15 9.12 16.80; S110 7.78 9.29 15.17; O111 6.79 10.10 14.46; O112 9.07 10.00 15.41; O113 8.00 7.97 14.57; H114 6.14 8.72 16.71; H115 7.14 10.11 17.23; H116 7.81 8.47 17.37; H173 10.51 10.06 13.64; H174 9.70 10.05 14.34", "the surface after the step": "Ru91 8.09 7.82 12.27; Ru96 6.78 10.10 12.27; Ru99 12.11 10.12 12.28; Ru100 9.44 10.09 12.29; H173 10.77 9.95 13.48"}, "notes_on_the_results": {"doubts": ["The search met a form of the surface 0.23 eV below the one that it began from, and energies count from the lower. A state that doesn't share that form may be too high by about as much.", "The path's start lies 1.22 eV above the adsorbed complex. No path up to it was converged, so a higher saddle may lie there."]}}], "rates": {"about": "Rates are by transition-state theory, from each named method's energies on r²SCAN+rVV10's structures, with a value for each temperature. The spread is the range of the methods' logarithms. rev-vdW-DF2 and optB88-vdW are close kin, so their agreement shows little. Gases are ideal, with their translation, rigid rotation, symmetry number and spin. Calculated vibrations are r²SCAN+rVV10's harmonic ones, of the whole molecule and of the surface's light atoms that it engages. A small imaginary one counts as real, and any under 50 cm⁻¹ is raised to that. Every site is taken to cover 0.2 nm², to match the calculated one, to ignore its neighbours and to trap each molecule that strikes it while it's empty. Desorption follows from that by detailed balance. “At once” marks a constant over kT/h, about 10¹³ s⁻¹, where this theory fails and no spread is given. A reaction's rate is how fast an unreacted site is converted for good, if that were its only reaction. A layer's group that leaves as a molecule counts as lost only once it's in the gas. The rate includes the wait for a molecule, so it can't exceed the collisions, and methods that all reach that limit may still differ on the barrier. Tunnelling, other conformers and a weakly bound molecule's free gliding are left out, so the spread isn't the whole error. These are single steps on an ideal face, and not rates of growth.", "celsius": [150, 250, 350, 450], "gas_pressure_Pa": 10, "log10_collisions_with_a_site_per_second": [5.3, 5.2, 5.2, 5.1], "the_whole_molecule": {"vibrations": "calculated", "entropy_of_adsorption_J_per_mol_K_at_250_C_and_1_bar": -112, "desorption": {"log10_prefactor_per_second_at_250_C": 14.8, "arrhenius_activation_energy_eV_at_250_C": {"r²SCAN+rVV10": 0.68, "rev-vdW-DF2": 0.51, "optB88-vdW": 0.46}, "log10_rate_constant_per_second": {"r²SCAN+rVV10": [6.8, 8.3, 9.4, 10.1], "rev-vdW-DF2": [8.7, 9.9, 10.7, 11.2], "optB88-vdW": [9.3, 10.4, 11.1, 11.6], "spread": [2.5, 2.1, 1.7, 1.5]}}, "log10_share_of_sites_taken_if_it_did_not_react": {"r²SCAN+rVV10": [-1.5, -3.1, -4.2, -5.0], "rev-vdW-DF2": [-3.5, -4.7, -5.5, -6.1], "optB88-vdW": [-4.1, -5.2, -5.9, -6.5], "spread": [2.6, 2.1, 1.7, 1.5]}}, "reactions": [{"equation": "CH₃O₃S* + H₂ → MeSO₃H + H*", "vibrations": "calculated", "over_its_transition_state_from_the_bound_molecule": {"log10_prefactor_per_second_at_250_C": 12.9, "arrhenius_activation_energy_eV_at_250_C": {"r²SCAN+rVV10": 1.49, "rev-vdW-DF2": 1.35, "optB88-vdW": 1.36}, "log10_rate_constant_per_second": {"r²SCAN+rVV10": [-4.8, -1.4, 0.8, 2.5], "rev-vdW-DF2": [-3.2, -0.1, 2.0, 3.5], "optB88-vdW": [-3.3, -0.2, 1.9, 3.4], "spread": [1.6, 1.3, 1.2, 1.0]}}, "log10_reverse_rate_constant_per_second": {"r²SCAN+rVV10": [12.7, 12.7, 12.7, 12.8], "rev-vdW-DF2": [12.7, 12.7, 12.7, 12.8], "optB88-vdW": [12.5, 12.5, 12.6, 12.6], "spread": [0.2, 0.2, 0.1, 0.2]}, "desorption_of_its_by_product": {"log10_prefactor_per_second_at_250_C": 18.7, "arrhenius_activation_energy_eV_at_250_C": {"r²SCAN+rVV10": 1.35, "rev-vdW-DF2": 0.91, "optB88-vdW": 1.07}, "log10_rate_constant_per_second": {"r²SCAN+rVV10": [2.6, 5.7, 7.8, 9.3], "rev-vdW-DF2": [7.9, 10.0, 11.3, 12.3], "optB88-vdW": [6.0, 8.4, 10.1, 11.2], "spread": [5.3, 4.3, 3.5, 3.0]}}, "log10_chance_that_a_colliding_molecule_reacts_before_it_leaves": {"r²SCAN+rVV10": [-21.7, -16.8, -13.5, -11.1], "rev-vdW-DF2": [-16.7, -12.7, -10.1, -8.3], "optB88-vdW": [-19.1, -14.6, -11.7, -9.6], "spread": [5.0, 4.1, 3.4, 2.8]}, "log10_rate_per_site_per_second": {"r²SCAN+rVV10": [-16.4, -11.6, -8.3, -5.9], "rev-vdW-DF2": [-11.4, -7.5, -4.9, -3.2], "optB88-vdW": [-13.8, -9.4, -6.5, -4.4], "spread": [5.0, 4.1, 3.4, 2.7]}}]}, "notes_on_the_results": {"doubts": ["The layer is crowded, in that its weakest molecule gains 1.0 eV less than a lone one in r²SCAN+rVV10. Any one molecule's loss can relieve that, so a fast loss may only thin the layer."]}, "run_times": ["r²SCAN+rVV10 relaxation, with the learned potential PET-MAD choosing the steps, 5 runs (165 to 174 atoms): 228 to 334 s each on 16 vCPUs (AMD EPYC).", "r²SCAN+rVV10 single point, with a search for lower electronic states, 8 runs (165 to 174 atoms): 1,743 to 2,915 s each on 16 vCPUs (AMD EPYC).", "r²SCAN+rVV10 relaxation of a molecule in the DFT code, with the learned potential PET-MAD choosing the steps, 2 runs (2 to 9 atoms): 13 to 47 s each on 8 vCPUs (AMD EPYC, Intel Xeon).", "r²SCAN+rVV10 single point of a molecule in the DFT code, with a search for lower electronic states, 2 runs (2 to 9 atoms): 18 to 51 s each on 8 vCPUs (AMD EPYC, Intel Xeon).", "search for the step's paths with the learned potential PET-MAD and D3(BJ) (174 atoms): 5,503 s on 32 vCPUs (AMD EPYC).", "r²SCAN+rVV10 search for saddles and their ends in the DFT code, with the learned potential PET-MAD choosing the steps (174 atoms): 6,623 s on 16 vCPUs (Intel Xeon).", "anneals by molecular dynamics, and relaxations with a learned potential, and not DFT (165 atoms): 70 s on one shared H100.", "rev-vdW-DF2 single point of a molecule in the DFT code, with a search for lower electronic states, 2 runs (2 to 9 atoms): 10 to 34 s each on 8 vCPUs (AMD EPYC, Intel Xeon).", "optB88-vdW single point of a molecule in the DFT code, with a search for lower electronic states, 2 runs (2 to 9 atoms): 10 to 36 s each on 8 vCPUs (AMD EPYC, Intel Xeon).", "RPBE single point of a molecule in the DFT code, with a search for lower electronic states, 2 runs (2 to 9 atoms): 6 to 21 s each on 8 vCPUs (AMD EPYC, Intel Xeon).", "rev-vdW-DF2 single point, with a search for lower electronic states (172 atoms): 1,131 s on 16 vCPUs (Intel Xeon).", "optB88-vdW single point, with a search for lower electronic states (172 atoms): 1,259 s on 16 vCPUs (Intel Xeon).", "RPBE single point, with a search for lower electronic states (172 atoms): 1,218 s on 16 vCPUs (AMD EPYC).", "a run of the DFT code that needed more memory, 2 runs (165 to 174 atoms): 1,930 to 2,919 s each on 16 vCPUs (AMD EPYC, Intel Xeon).", "rev-vdW-DF2 single points on 4 structures in the DFT code, with a search for lower electronic states (174 atoms): 1,926 s on 32 vCPUs (AMD EPYC).", "optB88-vdW single points on 4 structures in the DFT code, with a search for lower electronic states (174 atoms): 3,799 s on 32 vCPUs (Intel Xeon).", "RPBE single points on 4 structures in the DFT code, with a search for lower electronic states (174 atoms): 3,316 s on 16 vCPUs (AMD EPYC).", "r²SCAN+rVV10 force constants by finite differences in the DFT code, 5 runs (165 to 174 atoms): 457 to 14,223 s each on 16 vCPUs (AMD EPYC, Intel Xeon).", "r²SCAN+rVV10 force constants by finite differences in the DFT code, 2 runs (2 to 9 atoms): 25 to 336 s each on 8 vCPUs (AMD EPYC, Intel Xeon)."]}